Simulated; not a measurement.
{"formula": "GaAl7N8", "space_group": "Cm", "property": "lattice thermal conductivity", "of": {"temperature_K": 300}, "method": {"name": "the phonons' Boltzmann equation with three-phonon, four-phonon and isotope scattering, and wave-like tunnelling between branches, on forces from r²SCAN", "program": "The DFT code, phono3py 4.13 and FourPhonon 1.3, with our own scripts for the force constants", "known_error": "In our test of r²SCAN near 300 K on 44 crystals that are bonded in three dimensions, it lay typically 13% above single crystals' measured values and 50% above polycrystals', and one in ten was off by a factor of 2."}, "notes": ["The conductivity is the ordered model's. Scattering by disorder is left out, so the disordered alloy's may be several times lower, above all where it mixes unlike masses.", "The conductivity is a mean over directions, for the perfect lattice as it is at 0 K, whether or not that survives to this temperature.", "The force constants were fitted to the forces in 142 randomly displaced supercells, with Born charges found by perturbation theory with r²SCAN.", "The strongest bonds set the cubic forces' share, which says little of a loosely held atom.", "The carriers' medians are weighted by the heat that each mode carries, and that of the free path needn't be the product of the other two. These medians follow whichever modes still carry the heat, so more scattering can raise them.", "Branches are counted from the lowest at each wavevector.", "The phonons' mesh has 490 wavevectors, and a listed mode's share of the heat is that of all its equivalent wavevectors together. The modes nearest Γ also stand for the longer waves that the mesh misses, so their shares, and those of the lowest frequencies, depend on the mesh.", "The grains' walls are taken to scatter every phonon.", "This cell is nearly made up of copies of a smaller one, whose branches it folds together, so tunnelling's share isn't settled. In our test, on structures that a learned potential relaxed and with its forces, practically pure MgO, Si and AlN in cells of 16 to 64 atoms got 11 to 25% less conductivity than in their own cells, and up to 22% of it counted as tunnelling, against under 1%.", "Wavevectors q are in the reciprocal axes of the conventional cell.", "The remaining notes are on the crystal's structure and ground state.", "The gap in r²SCAN is typically 20 to 30% too narrow, by our tests."], "values": {"conductivity_W_per_m_K": 140, "conductivity_by_axis_W_per_m_K": {"a": 120, "b": 150, "c": 140}, "principal_conductivities_W_per_m_K": [120, 140, 150], "isotopically_pure_conductivity_W_per_m_K": 140, "conductivity_in_100_nm_grains_W_per_m_K": 37, "lattice_thermal_diffusivity_mm2_per_s": 58, "isochoric_heat_capacity_MJ_per_m3_K": 2.41, "heat_carriers": {"median_free_path_nm": 650, "median_speed_km_per_s": 5.6, "median_lifetime_ps": 100, "percent_of_heat_capacity_that_carries_half_the_heat": 0.74}, "frequency_below_which_heat_is_carried_cm-1": {"50%": 106, "90%": 307}, "percent_of_heat_by_frequency_cm-1": {"0 to 50": 8, "50 to 100": 35, "100 to 150": 27, "150 to 200": 9, "200 to 250": 4, "250 to 300": 6, "300 to 350": 4, "350 to 400": 2, "over 400": 4}, "percent_of_heat_by_branch": {"1": 30, "2": 26, "3": 23, "4": 2, "5": 1, "6": 2, "7 to 48": 16}, "modes_that_carry_the_most_heat": [{"branch": 3, "at": "q = (0, 1/7, 0)", "equivalent_wavevectors": 2, "frequency_cm-1": 78, "speed_km_per_s": 10.0, "lifetime_ps": 260, "percent_of_heat": 3.4}, {"branch": 3, "at": "q = (1/5, 1/7, −2/35)", "equivalent_wavevectors": 4, "frequency_cm-1": 104, "speed_km_per_s": 9.6, "lifetime_ps": 140, "percent_of_heat": 2.8}, {"branch": 3, "at": "q = (0, 0, 1/7)", "equivalent_wavevectors": 2, "frequency_cm-1": 92, "speed_km_per_s": 10, "lifetime_ps": 190, "percent_of_heat": 2.7}, {"branch": 3, "at": "q = (1/5, 0, −1/5)", "equivalent_wavevectors": 2, "frequency_cm-1": 89, "speed_km_per_s": 9.6, "lifetime_ps": 190, "percent_of_heat": 2.4}, {"branch": 3, "at": "q = (0, 1/7, 1/7)", "equivalent_wavevectors": 4, "frequency_cm-1": 118, "speed_km_per_s": 9.5, "lifetime_ps": 110, "percent_of_heat": 2.2}, {"branch": 1, "at": "q = (0, 1/7, 0)", "equivalent_wavevectors": 2, "frequency_cm-1": 45, "speed_km_per_s": 5.9, "lifetime_ps": 440, "percent_of_heat": 2.0}, {"branch": 3, "at": "q = (1/5, 1/7, −1/5)", "equivalent_wavevectors": 4, "frequency_cm-1": 118, "speed_km_per_s": 9.5, "lifetime_ps": 99, "percent_of_heat": 2.0}, {"branch": 1, "at": "q = (1/5, 0, −2/35)", "equivalent_wavevectors": 2, "frequency_cm-1": 41, "speed_km_per_s": 5.6, "lifetime_ps": 540, "percent_of_heat": 2.0}], "heat_capacity_weighted_anharmonic_linewidth_percent_of_frequency": 0.22, "cubic_forces_at_classical_thermal_displacements_percent_of_harmonic": 12, "four_phonon_percent_of_heat_carrying_phonons_scattering": 2, "tunnelling_percent_of_conductivity": null}, "structure": {"cell": {"a": 10.018, "b": 6.231, "c": 7.364, "beta": 132.88}, "sites": [["Ga", "2a", 0, 0, 0], ["Al", "2a", 0.0854, 0, 0.6667], ["Al", "2a", 0.5012, 0, 0.0005], ["Al", "2a", 0.5827, 0, 0.666], ["Al", "4b", 0.2511, 0.2502, 0.5007], ["Al", "4b", 0.3348, 0.2494, 0.1681], ["N", "2a", 0.3109, 0, 0.0007], ["N", "2a", 0.3929, 0, 0.6667], ["N", "2a", 0.8053, 0, 1], ["N", "2a", 0.8928, 0, 0.6602], ["N", "4b", 0.0613, 0.2506, 0.5007], ["N", "4b", 0.1471, 0.2547, 0.1709]], "relaxed_in": "r²SCAN", "starting_structure": "an ordered model of a disordered alloy, made by putting other elements into a structure from the Materials Project or the Crystallography Open Database and relaxing it with the learned potential PET-OMat"}, "ground_state": {"method": "r²SCAN", "program": "dft", "energy_above_hull_meV_per_atom": 3, "magnetic_order": "none"}, "notes_on_the_results": {"notes": ["The direction of the lowest principal value lies 5° from a.", "The conductivity would be 2% higher without four-phonon scattering, and 1% lower in the relaxation-time approximation.", "Our own correction for the longest sound waves, which phono3py's mesh samples poorly, gives 17% of the conductivity.", "A separate calculation of its harmonic spectrum, by frozen waves, found no imaginary mode at its own wavevectors."]}, "run_times": {"this_property": ["Drawing of randomly displaced supercells: 3 s on 4 vCPUs (Intel Xeon).", "r²SCAN single point, 102 runs: from 5 s (80 atoms, 4 k-points) to 18 s (80 atoms, 9 k-points) on 16 vCPUs, summing to 13 min.", "r²SCAN single point, 44 runs: from 7 s (48 atoms, 4 k-points) to 24 s (64 atoms, 6 k-points) on 4 vCPUs, summing to 8.8 min.", "r²SCAN DFPT permittivity and Born charges with their ground state (16 atoms, 63 k-points, 63-point k-mesh for the density and further k-points of its own for the field's response): 26 s on 4 vCPUs (Intel Xeon 6975P-C).", "phono3py and FourPhonon, phonon Boltzmann transport with three-phonon scattering and randomly sampled four-phonon processes, after a fit of force constants to given forces (16 atoms, 490 three-phonon q-points): 10 min on 16 vCPUs (AMD EPYC).", "Together these used 6.9 vCPU-hours."]}}